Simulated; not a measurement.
{"material": "amorphous SiO₂/largely crystalline HfO₂ with an oxide layer of 75% Dy and 25% Tl", "family": "dipole layers between amorphous silica and largely crystalline hafnia", "design": {"dopant": "Tl", "codopant": "Dy", "share": 75}, "added_cations_1e14_per_cm2": {"Dy": 5.44, "Tl": 1.81}, "method": "Learned potentials made this structure. NEP89 quenched the two films, and PET-MAD relaxed them, and then, with every mass set to 25 u, melted the middle of the stack at 5000 K, held it at 3200 K for 4.5 ps, cooled it to 1400 K in 9 ps and then to 100 K, and relaxed it. r²SCAN in our DFT code at 500 eV (PAW, Γ point, dipole correction) then relaxed it for up to 12 steps, towards 0.12 eV/Å. Atoms tagged 0 stayed where the potentials put them, and those tagged 2 moved as one body. The undoped stacks' and crystalline oxides' values were calculated beforehand in our DFT code, with the same PAW files. A threshold shift is the vacuum step of a blank, which is the same stack with a layer of HfO₂, less this stack's. The learned potential is poor for open 4f shells, so it melted Y in place of Dy, and only the DFT relaxation tells the two apart. There Dy is trivalent, with its 4f electrons held in the core, so their levels are left out of the gap.", "check_against_measurements": "This method missed its check: for six elements, differences between mean shifts were 0.32 V off, where 0.25 was allowed and predicting no change gives 0.44. That supports a large change's direction, and not its size. The other quantities are unchecked. Measured with Dy alone, in other stacks: about −0.25 V from a 1 nm cap, of which an unknown share reached the interface (Van Elshocht et al., Journal of Vacuum Science and Technology B 27, 209, 2009). No measured shift was compared for Tl.", "limits": "There is no silicon channel, gate metal or fixed charge, and the layer was put at the interface by hand. The potentials have no explicit long-range electrostatics. PET-MAD's energies favour large dipoles more than r²SCAN's do, so it probably exaggerates differences between layers. The slab's free faces can set its gap. The melt's height is fixed by an assumed volume for each oxide, which the added thickness mostly repeats.", "note": "This is one small glass. Its step scatters from glass to glass by 0.6 to 1.2 V, depending on the layer, so only the mean of many is a prediction. A state's shares are as our DFT code divides it among the atoms, and another division would give other shares.", "caution": "Some of these results are doubtful; see the notes after them.", "zero_of_the_shifts": "The blank only adds HfO₂ to HfO₂, which should shift nothing, yet its vacuum step lies 0.26 ± 0.05 V from that of the stack with no layer, for an unknown cause. So the zero of these shifts is unsure by about that much, and those from the blank were mostly more negative than the measured ones.", "threshold_shift_of_all_cells_V": {"mean": -0.504, "standard_error": 0.078, "cells": 124, "mean_from_the_stack_with_no_layer": -0.222}, "r2SCAN": {"vacuum_step_hafnia_less_silica_eV": -0.477, "slab_gap_eV": 4.165, "highest_filled_state_shares": {"O": 0.95, "Si": 0.0, "Hf": 0.05, "Dy": 0.0, "Tl": 0.0}, "lowest_empty_state_shares": {"O": 0.57, "Si": 0.04, "Hf": 0.07, "Dy": 0.28, "Tl": 0.04}, "threshold_shift_V": -1.145, "largest_force_left_eV_per_angstrom": 0.058, "dopants": {"Dy": {"effective_coordination_number": 4.88, "oxygen_bond_angstrom": 2.236, "share_of_its_oxygens_on_Si": 0.5, "share_of_its_oxygens_on_Hf": 0.5}, "Tl": {"effective_coordination_number": 5.31, "oxygen_bond_angstrom": 2.739, "share_of_its_oxygens_on_Si": 0.82, "share_of_its_oxygens_on_Hf": 0.27}}, "Si_O_Si_bridges": 41, "oxygens_on_one_Si": 13, "O_O_bonds": 0}, "structure_from_the_learned_potentials": {"cell_angstrom": [10.5, 10.5, 29.0], "elements": "O Si O Si O O O Si Si Si Si O O O O O O O Si O O O O O O O O Si Si O O O Si Si Si Si O O O O O Si O Si Si O O Si O O O Si Si Si O O Si O O O O O O O O O O Si Si O O Si O O O O Hf O Hf O Hf O O O O O O O Hf O O O O Hf O Hf Hf Hf Hf Hf O O O O O O O O Hf Hf O O O O O O O O Hf Hf O O Hf O Hf O O Hf O Hf O Hf O O Hf O Hf O Hf Hf O Hf O O Dy O O O O Dy Dy Dy Tl O O Tl O O Dy O O Dy", "tags": "111000110111011110001100110111010010110011110001111000000001000001000001122112111111121221121221221122221211112111222112122222222112112122121122111111111111111111", "positions_angstrom": [[8.698, 5.764, 12.258], [2.258, 3.709, 15.432], [5.936, 9.713, 13.687], [8.991, 2.382, 6.358], [5.299, 9.043, 7.257], [9.316, 6.219, 5.272], [5.188, 2.1, 15.18], [8.423, 1.74, 11.753], [4.609, 7.704, 7.84], [1.742, 5.577, 10.915], [6.419, 8.608, 12.655], [3.16, 2.002, 10.613], [9.418, 9.768, 7.62], [7.804, 9.066, 11.894], [7.088, 5.574, 9.832], [0.914, 6.875, 10.46], [4.358, 5.066, 9.508], [3.86, 3.095, 8.145], [1.38, 1.75, 6.717], [6.755, 5.609, 5.264], [2.455, 2.171, 14.832], [4.359, 7.786, 9.437], [10.026, 8.776, 5.271], [5.055, 3.831, 6.006], [6.94, 7.311, 13.546], [8.315, 1.277, 10.201], [8.08, 2.36, 7.712], [3.769, 7.735, 10.935], [9.595, 4.764, 11.355], [2.469, 8.784, 11.096], [10.437, 7.407, 7.47], [9.116, 3.246, 11.671], [5.292, 5.45, 5.938], [2.692, 6.386, 6.289], [3.064, 1.459, 9.178], [8.342, 5.941, 8.898], [3.144, 6.277, 11.467], [9.556, 5.232, 9.794], [0.071, 2.704, 6.63], [8.96, 0.892, 5.654], [1.923, 4.45, 9.761], [9.154, 9.571, 12.738], [0.663, 4.846, 11.904], [0.851, 8.409, 10.932], [9.948, 10.167, 6.121], [8.339, 5.241, 7.457], [8.464, 3.611, 5.439], [7.314, 1.695, 8.994], [9.49, 0.637, 12.369], [0.017, 8.747, 12.289], [7.188, 1.764, 12.763], [4.161, 2.634, 6.623], [5.199, 0.071, 7.772], [8.218, 5.172, 5.838], [0.951, 0.298, 6.119], [2.693, 2.35, 5.952], [10.4, 7.28, 5.839], [2.547, 5.174, 7.382], [3.906, 0.121, 8.75], [10.458, 8.997, 9.719], [8.208, 7.57, 8.739], [5.4, 6.366, 7.305], [3.919, 6.022, 5.255], [6.625, 0.3, 8.48], [1.715, 1.569, 8.28], [6.223, 2.666, 9.626], [4.995, 1.237, 6.646], [9.597, 8.398, 8.469], [3.162, 4.442, 8.71], [3.12, 7.67, 7.183], [1.366, 6.71, 5.437], [7.61, 5.798, 13.449], [5.492, 2.636, 20.017], [1.888, 9.674, 23.741], [1.888, 6.176, 23.745], [0.011, 8.29, 17.929], [4.123, 4.409, 19.625], [1.886, 2.673, 23.741], [6.742, 9.662, 18.423], [0.112, 6.174, 20.089], [4.072, 0.914, 19.619], [6.391, 4.762, 13.256], [2.917, 2.743, 19.719], [5.447, 6.074, 20.057], [2.63, 3.298, 17.012], [4.293, 4.426, 21.732], [5.38, 4.35, 17.932], [9.542, 4.432, 21.73], [3.038, 7.925, 23.317], [7.799, 0.868, 18.093], [0.223, 9.666, 20.114], [9.546, 7.924, 21.732], [2.96, 5.978, 19.45], [3.035, 0.924, 23.314], [6.813, 0.927, 21.928], [3.681, 1.295, 16.221], [0.452, 9.674, 22.212], [5.703, 6.176, 22.216], [3.793, 7.774, 19.6], [9.421, 7.854, 19.546], [9.539, 0.93, 21.729], [1.568, 4.426, 21.927], [9.579, 9.678, 23.68], [9.577, 2.678, 23.681], [8.119, 6.214, 19.793], [9.58, 6.176, 23.687], [8.211, 2.75, 19.684], [5.503, 9.928, 20.028], [1.405, 9.613, 18.438], [9.383, 4.553, 19.611], [6.817, 4.427, 21.926], [2.62, 0.82, 17.991], [0.137, 0.903, 18.135], [2.854, 8.275, 17.771], [4.289, 0.925, 21.731], [7.14, 6.175, 23.744], [4.33, 9.677, 23.689], [7.521, 2.778, 16.136], [6.809, 2.69, 18.227], [8.284, 0.926, 23.313], [7.885, 7.862, 17.913], [4.33, 6.173, 23.685], [8.289, 7.925, 23.316], [1.572, 7.925, 21.925], [3.035, 4.423, 23.315], [7.136, 2.678, 23.742], [6.82, 7.924, 21.927], [5.699, 2.677, 22.215], [7.138, 9.674, 23.742], [9.246, 0.903, 19.628], [2.896, 9.635, 19.915], [5.7, 9.675, 22.216], [0.189, 2.663, 20.139], [5.352, 7.965, 18.326], [0.45, 2.676, 22.212], [5.204, 1.131, 17.874], [8.287, 4.426, 23.315], [1.564, 0.925, 21.925], [1.336, 2.547, 18.453], [0.452, 6.177, 22.216], [7.961, 4.622, 17.913], [6.631, 6.183, 18.363], [4.294, 7.931, 21.734], [4.326, 2.675, 23.684], [9.298, 4.113, 16.131], [8.226, 9.586, 19.81], [8.798, 9.478, 14.317], [0.021, 4.023, 17.96], [6.065, 6.504, 16.235], [5.526, 4.368, 15.39], [4.481, 8.253, 16.287], [7.905, 7.92, 15.699], [1.266, 2.228, 12.534], [5.073, 8.12, 11.835], [6.478, 9.5, 16.327], [3.978, 0.516, 12.833], [3.574, 10.026, 15.499], [8.376, 5.722, 14.886], [5.816, 4.328, 10.823], [0.733, 4.116, 15.174], [3.458, 4.702, 14.975], [6.96, 0.884, 14.834]]}, "structure_after_r2SCAN": {"cell_angstrom": [10.5, 10.5, 29.0], "elements": "O Si O Si O O O Si Si Si Si O O O O O O O Si O O O O O O O O Si Si O O O Si Si Si Si O O O O O Si O Si Si O O Si O O O Si Si Si O O Si O O O O O O O O O O Si Si O O Si O O O O Hf O Hf O Hf O O O O O O O Hf O O O O Hf O Hf Hf Hf Hf Hf O O O O O O O O Hf Hf O O O O O O O O Hf Hf O O Hf O Hf O O Hf O Hf O Hf O O Hf O Hf O Hf Hf O Hf O O Dy O O O O Dy Dy Dy Tl O O Tl O O Dy O O Dy", "tags": "111000110111011110001100110111010010110011110001111000000001000001000001122112111111121221121221221122221211112111222112122222222112112122121122111111111111111111", "positions_angstrom": [[8.69, 5.72, 12.159], [2.311, 3.536, 15.213], [6.008, 9.733, 13.485], [8.991, 2.382, 6.358], [5.299, 9.043, 7.257], [9.316, 6.219, 5.272], [5.235, 1.954, 15.0], [8.558, 1.686, 11.693], [4.609, 7.704, 7.84], [1.773, 5.566, 10.882], [6.501, 8.562, 12.551], [3.228, 2.033, 10.583], [9.418, 9.768, 7.62], [7.895, 8.98, 11.775], [7.094, 5.552, 9.822], [1.023, 6.858, 10.297], [4.356, 5.086, 9.489], [3.86, 3.095, 8.145], [1.38, 1.75, 6.717], [6.755, 5.609, 5.264], [2.517, 1.992, 14.624], [4.375, 7.782, 9.425], [10.026, 8.776, 5.271], [5.055, 3.831, 6.006], [7.006, 7.289, 13.485], [8.36, 1.243, 10.15], [8.08, 2.36, 7.712], [3.806, 7.682, 10.922], [9.634, 4.744, 11.293], [2.517, 8.742, 11.075], [10.437, 7.407, 7.47], [9.235, 3.198, 11.572], [5.292, 5.45, 5.938], [2.692, 6.386, 6.289], [3.084, 1.476, 9.16], [8.342, 5.941, 8.898], [3.164, 6.242, 11.474], [9.584, 5.238, 9.745], [0.071, 2.704, 6.63], [8.96, 0.892, 5.654], [1.936, 4.395, 9.765], [9.232, 9.498, 12.629], [0.674, 4.91, 11.881], [0.91, 8.357, 10.868], [9.948, 10.167, 6.121], [8.339, 5.241, 7.457], [8.464, 3.611, 5.439], [7.327, 1.684, 8.989], [9.631, 0.535, 12.21], [0.075, 8.615, 12.239], [7.406, 1.721, 12.784], [4.161, 2.634, 6.623], [5.199, 0.071, 7.772], [8.218, 5.172, 5.838], [0.951, 0.298, 6.119], [2.693, 2.35, 5.952], [10.4, 7.28, 5.839], [2.547, 5.174, 7.382], [3.906, 0.121, 8.75], [10.49, 8.99, 9.699], [8.208, 7.57, 8.739], [5.4, 6.366, 7.305], [3.919, 6.022, 5.255], [6.625, 0.3, 8.48], [1.715, 1.569, 8.28], [6.246, 2.654, 9.635], [4.995, 1.237, 6.646], [9.597, 8.398, 8.469], [3.162, 4.442, 8.71], [3.12, 7.67, 7.183], [1.366, 6.71, 5.437], [7.637, 5.762, 13.372], [5.549, 2.482, 19.783], [1.946, 9.51, 23.499], [1.947, 6.012, 23.504], [0.01, 8.158, 17.638], [4.164, 4.245, 19.394], [1.944, 2.51, 23.5], [6.793, 9.498, 18.23], [0.169, 6.021, 19.83], [4.1, 0.745, 19.396], [6.419, 4.733, 13.175], [2.968, 2.578, 19.472], [5.486, 5.909, 19.818], [2.688, 3.142, 16.791], [4.351, 4.262, 21.49], [5.423, 4.184, 17.697], [9.6, 4.268, 21.489], [3.096, 7.761, 23.075], [7.838, 0.712, 17.856], [0.284, 9.486, 19.855], [9.604, 7.76, 21.49], [3.007, 5.812, 19.201], [3.093, 0.76, 23.072], [6.872, 0.763, 21.686], [3.742, 1.124, 16.03], [0.51, 9.51, 21.97], [5.761, 6.012, 21.974], [3.835, 7.605, 19.371], [9.474, 7.695, 19.317], [9.597, 0.767, 21.487], [1.626, 4.262, 21.685], [9.637, 9.514, 23.438], [9.635, 2.514, 23.44], [8.168, 6.058, 19.591], [9.639, 6.012, 23.446], [8.273, 2.579, 19.474], [5.545, 9.773, 19.799], [1.448, 9.439, 18.176], [9.437, 4.403, 19.386], [6.876, 4.263, 21.684], [2.651, 0.651, 17.763], [0.171, 0.742, 17.876], [2.91, 8.105, 17.529], [4.347, 0.762, 21.49], [7.198, 6.012, 23.503], [4.388, 9.513, 23.448], [7.56, 2.674, 15.947], [6.863, 2.539, 18.046], [8.342, 0.762, 23.072], [7.925, 7.708, 17.755], [4.388, 6.009, 23.443], [8.347, 7.761, 23.074], [1.631, 7.761, 21.684], [3.093, 4.26, 23.074], [7.194, 2.514, 23.501], [6.878, 7.76, 21.686], [5.757, 2.513, 21.974], [7.197, 9.51, 23.5], [9.302, 0.744, 19.39], [2.934, 9.466, 19.672], [5.759, 9.511, 21.975], [0.25, 2.484, 19.894], [5.399, 7.815, 18.11], [0.508, 2.512, 21.971], [5.239, 0.981, 17.653], [8.345, 4.262, 23.073], [1.622, 0.761, 21.683], [1.373, 2.38, 18.214], [0.51, 6.013, 21.974], [8.012, 4.459, 17.73], [6.683, 6.024, 18.152], [4.353, 7.767, 21.493], [4.384, 2.511, 23.442], [9.342, 3.98, 15.926], [8.278, 9.441, 19.6], [8.859, 9.438, 14.203], [0.066, 3.862, 17.731], [6.151, 6.335, 16.057], [5.557, 4.196, 15.257], [4.566, 8.059, 16.07], [8.078, 7.819, 15.582], [1.324, 2.202, 12.377], [5.142, 8.009, 11.79], [6.549, 9.317, 16.125], [3.929, 0.323, 12.756], [3.68, 9.864, 15.285], [8.477, 5.665, 14.762], [5.805, 4.318, 10.815], [0.776, 3.908, 14.947], [3.502, 4.527, 14.74], [7.047, 0.761, 14.774]]}, "notes_on_the_results": {"known_limit": "Where our DFT code holds a lanthanide's 4f shell in the core, it uses pslibrary's PAW files with an added f projector. That projector was set by agreement with VASP, so a repeat in VASP isn't wholly independent. "}, "run_times": ["melt and quench of 2 cells with the learned potential PET-MAD, 64 runs (162 atoms): 2,609 to 7,715 s each on 4 vCPUs (AMD EPYC, Intel Xeon).", "r²SCAN relaxation in our DFT code, 124 runs (162 atoms): 99 to 851 s each on 16 vCPUs (AMD EPYC, Intel Xeon).", "HSE06 single point in our DFT code, 4 runs (162 atoms): 441 to 795 s each on 16 vCPUs (AMD EPYC, Intel Xeon)."]}